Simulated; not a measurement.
{"material": "amorphous As₅₉S₄₁", "family": "chalcogenide glasses", "design": {"Ge": 0, "As": 59, "Sb": 0, "Si": 0, "Ga": 0, "chalcogens": {"S": 100}}, "nominal_atomic_percent": {"As": 59, "S": 41.0}, "method": "A learned potential (a NEP fitted to r²SCAN-D3) cooled 16 melts of about 400 atoms from 1400 K at 0.5 K/ps in LAMMPS. The melts were cooled under 0.1 GPa, which was then released. The densities and neighbours are the potential's, at 300 K, over the 16 that stayed amorphous. The mean coordination counts an atom's neighbours, which lie within 1.18 times the sum of the covalent radii. The neighbours are counted in the same way. The rest are means over small cells, which the potential quenched faster. r²SCAN-D3 in the DFT code relaxed the atoms without spin, in a cell whose volume the potential had set, and HSE06 was run on the result. A gap lies between a cell's highest filled and lowest empty levels at Γ. The gap without tail states leaves about four orbitals per hundred atoms out of each band. The formation energy is from the elements' crystals, with no correction. The quench is many orders of magnitude faster than any real melt's, and the glass has no hydrogen or pores, so a deposited film may be denser or lighter. This composition may crystallise or unmix when it is really melted. In tests r²SCAN-D3 lowered the potential's resting cells by 20 to 75 meV/atom, so the potential's structures are approximate.", "check_against_measurements": {"summary": "This method's density was compared with 44 bulk chalcogenide glasses. It was 5% low on average and 12% low at worst, and a change between any two was off by 4.4% (root mean square). Between like glasses of one series it did no better than keeping the volume of an atom constant. The error follows the composition, for a reason that is unchecked. Ge–As–Se glasses with at most 25% Ge and at least 60% Se were 6 to 10% too light and GeS₂ 12%, while selenides with 33 to 40% Ge were within 2%, glasses with Ga within about 3%, and tellurides 0 to 5% too light. The number density is the same quantity over the known mean mass, so it has the same errors. No deposited film was compared, and nor was any gap, formation energy or coordination number.", "properties": {"density": {"bar": "met", "least_change_taken_as_resolved": "13%"}, "number density": {"bar": "met", "least_change_taken_as_resolved": "13%"}}}, "density_g_per_cm3": {"mean": 3.453, "standard_error": 0.013}, "atoms_per_nm3": {"mean": 36.261, "standard_error": 0.135}, "mean_coordination": {"mean": 2.594, "standard_error": 0.002}, "formation_energy_ev_per_atom": {"mean": 0.0, "standard_error": 0.003}, "r2scan_gap_ev": {"mean": 1.107, "standard_error": 0.108}, "r2scan_gap_without_tail_states_ev": {"mean": 1.78, "standard_error": 0.042}, "hse06_gap_ev": {"mean": 1.541, "standard_error": 0.123}, "hse06_gap_without_tail_states_ev": {"mean": 2.277, "standard_error": 0.048}, "each_glass_density_g_per_cm3": [3.477, 3.551, 3.476, 3.437, 3.415, 3.443, 3.5, 3.362, 3.42, 3.417, 3.551, 3.465, 3.421, 3.473, 3.395, 3.447], "neighbours": {"As": {"As": {"number": 1.623, "distance_angstrom": 2.52}, "S": {"number": 1.386, "distance_angstrom": 2.284}}, "S": {"As": {"number": 1.995, "distance_angstrom": 2.284}, "S": {"number": 0.002, "distance_angstrom": 2.05}}}, "small_cells": {"asked": 6, "relaxed": 6, "with_hse06": 6, "whose_relaxation_ended_early": 0, "with_crystalline_order": 0}, "run_times": ["a learned potential's quench at 0.5 K/ps in LAMMPS, 4 melts to a run, 4 runs (400 atoms): 6,745 to 6,798 s each on 4 vCPUs (AMD EPYC).", "a learned potential's quench of 6 small cells in LAMMPS (81 atoms): 228 s on 4 vCPUs (AMD EPYC).", "r²SCAN-D3 relaxation, 6 runs (78 to 81 atoms): 193 to 311 s each on 16 vCPUs (AMD EPYC, Intel Xeon).", "r²SCAN-D3 single point, 6 runs (78 to 81 atoms): 12 to 17 s each on 16 vCPUs (AMD EPYC, Intel Xeon).", "HSE06 single point, 6 runs (78 to 81 atoms): 32 to 64 s each on 16 vCPUs (AMD EPYC)."]}